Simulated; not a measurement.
{"formula": "CmCl3", "space_group": "P6_3/m", "property": "lattice thermal conductivity", "of": {"temperature_K": 600}, "method": {"name": "the phonons' Boltzmann equation with three-phonon, four-phonon and isotope scattering but none by spins, and wave-like tunnelling between branches, on forces from r²SCAN", "program": "The DFT code, phono3py 4.13 and FourPhonon 1.3, with our own scripts for the force constants"}, "notes": ["The conductivity is a mean over directions, for the perfect lattice as it is at 0 K, whether or not that survives to this temperature.", "The force constants were fitted to the forces in 54 randomly displaced supercells, with Born charges found by perturbation theory with PBEsol+U, on the crystal as relaxed in that, with a U of 4 eV on Cm.", "The strongest bonds set the cubic forces' share, which says little of a loosely held atom.", "The carriers' medians are weighted by the heat that each mode carries, and that of the free path needn't be the product of the other two. These medians follow whichever modes still carry the heat, so more scattering can raise them.", "Branches are counted from the lowest at each wavevector.", "The phonons' mesh has 1,377 wavevectors, and a listed mode's share of the heat is that of all its equivalent wavevectors together. The modes nearest Γ also stand for the longer waves that the mesh misses, so their shares, and those of the lowest frequencies, depend on the mesh.", "Tunnelling between branches is in the conductivity, and is left out of the shares of the heat and of the medians.", "The heat capacity and the diffusivity too are the vibrations' alone.", "Cm is taken as one isotope, and the defects that radioactive decay leaves in a real crystal, which lower its conductivity, are left out.", "Wavevectors q are in the reciprocal axes of the conventional cell.", "The vibrations are calculated without spin–orbit coupling, which can shift them with such heavy atoms.", "We haven't tested the vibrations of any compound of Np, Pu, Am or Cm against measurement.", "The remaining notes are on the crystal's structure and ground state.", "Nearly all the compounds of Cm from which the hull is built are copies of like elements' compounds, so a missing competing phase is likelier than usual.", "The gap of a halide in r²SCAN is typically 25 to 35% too narrow, by our tests.", "With spin–orbit coupling a gap in r²SCAN is usually too narrow, so it needn't be nearer the real one than the gap without.", "r²SCAN can choose the wrong magnetic order, or give one to a crystal that really has none."], "caution": "Some of these results are doubtful; see the notes after them.", "structure": {"cell": {"a": 7.446, "c": 4.196}, "sites": [["Cm", "2c", "1/3", "2/3", 0.25], ["Cl", "6h", 0.3902, 0.0869, 0.25]], "relaxed_in": "r²SCAN", "starting_structure": "a measured one from the Crystallography Open Database"}, "values": {"conductivity_W_per_m_K": 1.1, "conductivity_by_axis_W_per_m_K": {"a": 0.89, "b": 0.89, "c": 1.4}, "isotopically_pure_conductivity_W_per_m_K": 1.1, "conductivity_in_100_nm_grains_W_per_m_K": 0.92, "conductivity_by_axis_within_one_100_nm_grain_W_per_m_K": {"a": 0.77, "b": 0.77, "c": 1.2}, "frequency_below_which_heat_is_carried_in_100_nm_grains_cm-1": {"50%": 41, "90%": 173}, "percent_of_heat_by_the_lowest_three_branches_in_100_nm_grains": 71, "lattice_thermal_diffusivity_mm2_per_s": 0.66, "isochoric_heat_capacity_MJ_per_m3_K": 1.62, "heat_carriers": {"median_free_path_nm": 9.0, "median_speed_km_per_s": 1.8, "median_lifetime_ps": 4.0, "percent_of_heat_capacity_that_carries_half_the_heat": 1.3}, "frequency_below_which_heat_is_carried_cm-1": {"50%": 37, "90%": 161}, "percent_of_heat_by_frequency_cm-1": {"0 to 20": 24, "20 to 40": 30, "40 to 60": 20, "60 to 80": 8, "80 to 100": 4, "100 to 120": 0, "120 to 140": 2, "140 to 160": 2, "160 to 180": 3, "180 to 200": 3, "over 200": 4}, "percent_of_heat_by_branch": {"1": 23, "2": 23, "3": 30, "4": 3, "5": 4, "6": 2, "7 to 24": 14}, "modes_that_carry_the_most_heat": [{"branch": 3, "at": "q = (1/9, 0, 1/17)", "equivalent_wavevectors": 12, "frequency_cm-1": 27, "speed_km_per_s": 3.6, "lifetime_ps": 12, "percent_of_heat": 5.0}, {"branch": 3, "at": "q = (1/9, 0, 0)", "equivalent_wavevectors": 6, "frequency_cm-1": 17, "speed_km_per_s": 3.0, "lifetime_ps": 26, "percent_of_heat": 4.7}, {"branch": 3, "at": "q = (0, 0, 1/17)", "equivalent_wavevectors": 2, "frequency_cm-1": 17, "speed_km_per_s": 3.6, "lifetime_ps": 43, "percent_of_heat": 3.3}, {"branch": 2, "at": "q = (1/9, 0, 0)", "equivalent_wavevectors": 6, "frequency_cm-1": 13, "speed_km_per_s": 2.3, "lifetime_ps": 30, "percent_of_heat": 3.1}, {"branch": 2, "at": "q = (1/9, 0, 1/17)", "equivalent_wavevectors": 12, "frequency_cm-1": 14, "speed_km_per_s": 2.0, "lifetime_ps": 24, "percent_of_heat": 3.1}, {"branch": 1, "at": "q = (1/9, 0, 0)", "equivalent_wavevectors": 6, "frequency_cm-1": 10, "speed_km_per_s": 1.6, "lifetime_ps": 40, "percent_of_heat": 2.2}, {"branch": 1, "at": "q = (1/9, 0, 1/17)", "equivalent_wavevectors": 12, "frequency_cm-1": 12, "speed_km_per_s": 1.6, "lifetime_ps": 23, "percent_of_heat": 1.9}, {"branch": 3, "at": "q = (1/9, 0, 2/17)", "equivalent_wavevectors": 12, "frequency_cm-1": 40, "speed_km_per_s": 3.4, "lifetime_ps": 5.6, "percent_of_heat": 1.7}], "heat_capacity_weighted_anharmonic_linewidth_percent_of_frequency": 6.7, "cubic_forces_at_classical_thermal_displacements_percent_of_harmonic": 23, "four_phonon_percent_of_heat_carrying_phonons_scattering": 11, "tunnelling_percent_of_conductivity": 22}, "ground_state": {"method": "r²SCAN", "program": "dft", "energy_above_hull_meV_per_atom": 0, "magnetic_order": "antiferromagnetic"}, "notes_on_the_results": {"notes": ["The forces are those of the antiferromagnetic state that was calculated, at 0 K. Its spins then have less symmetry than the crystal, so the fit averages the force constants over their domains, and misses the harmonic forces by 0.7%. Heat that the spins carry is left out, and so is their scattering of phonons. That scattering would lower the lattice's part, above all where the spins are disordered. In our test at 300 K, MnF₂, MnO and MnTe, and NiO and Fe₂O₃ with a U, came out at 0.7 to 1.4 times their measured conductivities, but Cr₂O₃ at 3.4 times.", "The conductivity would be 10% higher without four-phonon scattering, and unchanged in the relaxation-time approximation.", "Our own correction for the longest sound waves, which phono3py's mesh samples poorly, gives 8% of the conductivity.", "The grains' walls are taken to scatter every phonon. The conductivity in grains includes 0.24 W/(m K) of tunnelling, which was calculated again with the walls' scattering added to the modes' widths. The values by axis within one grain include tunnelling.", "Tunnelling isn't calculated again for the mean values without four-phonon scattering and with one isotope of each element, but is held at 0.23 W/(m K).", "By the fitted force constants, the lowest optical mode at Γ is 64 cm⁻¹, moving the atoms mostly along c, with 97% of its kinetic energy on Cm; and the lowest mode of the waves that double the cell, at M, is 29 cm⁻¹, moving the atoms mostly perpendicular to c, with 76% of its kinetic energy on Cm and 24% on Cl. Under 40 cm⁻¹ the fit can be off by tens of cm⁻¹, and can hide a weak instability. A mode can be low because its atoms are heavy, so these shares needn't show which atom is held most loosely.", "At 600 K its phonons are strongly damped. Heat then also shifts their frequencies, which is left out, and can change the value by a third or more.", "A separate calculation of its harmonic spectrum, by frozen waves, found no imaginary mode at its own wavevectors."], "on_the_method": {"known_error": "In our test of r²SCAN near 300 K on 7 crystals with such strongly damped phonons, it was typically a factor of 1.4 from the measured value, and mostly too low. None of those was a metal or a magnet, or held hydrogen."}}, "run_times": {"this_property": ["Drawing of randomly displaced supercells: 1 s on 4 vCPUs (AMD EPYC).", "r²SCAN single point, 56 runs (spin-polarised): from 48 s (48 atoms, 4 k-points) to 4.2 min (80 atoms, 4 k-points) on 16 vCPUs (AMD EPYC), summing to 1.9 h.", "r²SCAN single point, 2 runs (48 atoms, 2 k-points, spin-polarised): 96 s to 1.8 min each on 4 vCPUs (AMD EPYC).", "PBEsol+U single point (16 atoms, 3×3×3 k-mesh, spin-polarised): 11 s on 4 vCPUs (AMD EPYC).", "PBEsol+U single point (16 atoms, 5×5×5 k-mesh, spin-polarised): 16 s on 16 vCPUs (AMD EPYC).", "PBEsol+U relaxation (16 atoms, 3×3×3 k-mesh, spin-polarised, 6 steps): 26 s on 16 vCPUs (AMD EPYC).", "PBEsol+U single point with band energies, 2 runs (16 atoms, 5×5×5 k-mesh, spin-polarised): 18 s (bands at 48 k-points) and 18 s (bands at 35 k-points) on 16 vCPUs (AMD EPYC).", "PBEsol+U DFPT permittivity and Born charges with their ground state (16 atoms, 3×3×3 k-mesh, 4×4×4 k-mesh for the field's response in a reduced basis, spin-polarised): 2.8 min on 16 vCPUs (AMD EPYC).", "phono3py and FourPhonon, phonon Boltzmann transport with three-phonon scattering and randomly sampled four-phonon processes, after a fit of force constants to given forces (8 atoms, 1,377 three-phonon q-points): 5.5 min on 16 vCPUs (Intel Xeon).", "Together these used 33 vCPU-hours."]}}